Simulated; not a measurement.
{"formula": "CdS", "space_group": "P6_3mc", "property": "point defect", "of": {"defect": "S vacancy", "site": ["S", "2a", 0, 0, 0.188]}, "method": {"name": "HSE06 supercell at one k-point, with the atoms held where r²SCAN+rVV10 left them after a search in PBEsol, and corrected for its size", "program": "VASP 6.6.1, with our DFT code for the band gap and the permittivities, and pydefect 0.10.1 for the correction", "known_error": "Seven anion vacancies' levels were 0.5 eV from measured ones on average."}, "notes": ["Charges from +2 to −2 were calculated, in a supercell of 56 atoms whose images lie 11.0 Å apart. There, at one mean-value k-point, away from Γ, VASP relaxed 14 defect structures with PBEsol, and then, with r²SCAN+rVV10, the best at each charge that the defect held. A relaxation stops, often at its first step in the second functional, once it is predicted to gain under 4 meV more in the first or 8 meV in the second, and that gain is counted. One that runs out of steps may have up to 50 meV left. The size correction (after Kumagai and Oba) uses a static permittivity of 8.7 to 9.0 by axis. Of two sites it is on the one that is lowest at a charge of +2, by 0.00 eV in PBEsol. Its other charges were started only there, and on another site its levels may differ.", "The remaining notes are on the crystal's structure and ground state.", "A crystal with this formula and space group has been made, but this one began from another, predicted structure, and needn't have the same arrangement of atoms.", "The gap in r²SCAN+rVV10 is typically 20 to 30% too narrow, by our tests."], "structure": {"cell": {"a": 4.141, "c": 13.489}, "sites": [["Cd", "2a", 0, 0, 0], ["Cd", "2b", "1/3", "2/3", 0.2502], ["S", "2a", 0, 0, 0.188], ["S", "2b", "1/3", "2/3", 0.4382]], "relaxed_in": "r²SCAN+rVV10", "starting_structure": "a calculated one from the Alexandria database"}, "values": {"host_band_gap_eV": 2.18, "stable_charges": [2, 0], "transition_levels": [{"charges": "+2/0", "above_valence_band_eV": 1.32, "below_conduction_band_eV": 0.86}]}, "ground_state": {"method": "r²SCAN+rVV10", "program": "our DFT code", "energy_above_hull_meV_per_atom": 0, "magnetic_order": "none"}, "notes_on_the_results": {"notes": ["VASP then ran HSE06 on four of the defect's structures and on the perfect cell, with the atoms held. Those are the states that were stable in r²SCAN or might become so, and the hybrid hasn't tested any other charge. The valence-band top is the perfect cell's highest level, moved by r²SCAN's step from its k-point to the true top, and the gap of 2.2 eV is HSE06's by our DFT code.", "As the Fermi level rises through the gap, the defect's charge goes from +2 to 0. (+2/0) lies 1.32 eV above the valence-band top and 0.86 eV below the conduction-band bottom. It takes more than one electron at once (negative U), and there the charge +1 lies 0.48 eV higher. No negative state was found to be stable in the gap (though the crossing (0/−1) lies only 0.44 eV inside the conduction band).", "Counting from the valence-band top, the study from r²SCAN+rVV10's energies, in the same gap, has (+2/0) at 1.07 eV.", "At a charge of +2, its 4 nearest Cd (at first 2.53 Å away) move about 0.65 Å outwards. At a charge of 0, its 4 nearest Cd (at first 2.53 Å away) move by 0.4 to 0.6 Å inwards."]}, "run_times": {"this_property": ["Our DFT code, r²SCAN single point, 2 runs (8 atoms): 5 s (72 k-points) and 13 s (243 k-points) on 4 vCPUs (AMD EPYC).", "Our DFT code, r²SCAN single point with band energies, 3 runs (8 atoms): from 8 s (72 k-points, bands at 46 k-points) to 10 s (147 k-points, bands at 4 k-points) on 4 vCPUs (AMD EPYC), summing to 27 s.", "Our DFT code, HSE06 single point (8 atoms, 72 k-points): 27 s on 16 vCPUs (AMD EPYC).", "Our DFT code, r²SCAN DFPT Γ-point phonons, permittivity and Born charges with their ground state (8 atoms, 98 k-points, 300-point k-mesh for the density and further k-points of its own for the field's response): 65 s on 16 vCPUs (AMD EPYC).", "pydefect, finite-size charge corrections, 18 runs: 2 to 3 s each on 4 vCPUs, summing to 37 s.", "Its runs, timed or not, include those on the perfect crystal, and the semilocal search for the defect's structures."]}}